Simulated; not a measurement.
{"formula": "TiP3O9", "space_group": "Cc", "property": "band gap", "method": {"name": "HSE06, without phonons or spin–orbit coupling", "program": "dft", "known_error": "In our tests on seven magnetic oxides of Ti or V, HSE06's gap was 0.9 to 2.2 eV wider than the measured one."}, "notes": ["The least direct gap is taken within one spin.", "HSE06's band edges were sought on its k-mesh, at points where the ground state's bands lie at or near their edges, and where its own levels pointed to a narrower gap. So a place that symmetry doesn't fix is usually taken from those bands, and is only rough.", "Excitations within a partly filled d shell can absorb light far below this gap.", "Coordinates of k are in the reciprocal axes of the conventional cell.", "The remaining notes are on the crystal's structure and ground state.", "A crystal with this formula and space group has been made, but this one began from another, predicted structure, and needn't have the same arrangement of atoms.", "r²SCAN+U can choose the wrong magnetic order, or give one to a crystal that really has none.", "A U can give moments to a compound with one d electron that really has none, as it does the metal SrVO₃, and VO₂, whose ions really pair."], "caution": "The crystal's structure or ground state is in some doubt; see the notes after the results.", "structure": {"cell": {"a": 13.403, "b": 6.56, "c": 9.592, "beta": 127.44}, "sites": [["Ti", "4a", 0, 0.2395, 0], ["P", "4a", 0.1411, 0.1038, 0.826], ["P", "4a", 0.2439, 0.4395, 0.735], ["P", "4a", 0.359, 0.0892, 0.6751], ["O", "4a", 0.0336, 0.1264, 0.8322], ["O", "4a", 0.124, 0.0349, 0.1905], ["O", "4a", 0.152, 0.4147, 0.0965], ["O", "4a", 0.1751, 0.3248, 0.7992], ["O", "4a", 0.2674, 0.0548, 0.0138], ["O", "4a", 0.2686, 0.2749, 0.6381], ["O", "4a", 0.3633, 0.4745, 0.3926], ["O", "4a", 0.3978, 0.0189, 0.3379], ["O", "4a", 0.4598, 0.1638, 0.6661]], "relaxed_in": "r²SCAN+U (U = 1.4 eV on Ti)", "starting_structure": "a calculated one from the Alexandria database"}, "values": {"band_gap_eV": 3.05, "gap_type": "indirect", "valence_top_at": "zone-boundary point k = (1, 0, 0)", "conduction_bottom_at": "near k = (0, 0.15, 0)", "least_direct_gap_eV": 3.08, "least_direct_gap_at": "near k = (0, 0.15, 0)", "sizes_of_the_largest_moments_within_atomic_spheres_μB": {"Ti": 0.73}}, "ground_state": {"method": "r²SCAN+U", "program": "dft", "energy_above_hull_meV_per_atom": 7, "band_gap_eV": 1.87, "magnetic_order": "ferromagnetic", "kind_of_order_is_decided_in_this_method": false}, "notes_on_the_results": {"notes": ["Both edges belong to the majority spin.", "The remaining notes are on the crystal's structure and ground state.", "The crystal lies 7 meV per atom above another structure of this formula, a measured one (COD 2010155) in space group Cc too but with its atoms arranged differently.", "The magnetic order is undecided, since the lowest states are too close to rank with confidence.", "The gap depends on the order: in r²SCAN+U and on the same k-points, another state, with opposed spins and no net moment, has a gap that is 0.12 eV wider."]}, "run_times": {"this_property": ["HSE06 single point with band energies (26 atoms, 30 k-points, bands at 5 k-points, spin-polarised): 1.9 min on 16 vCPUs (AMD EPYC)."]}}